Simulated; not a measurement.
{"formula": "RuSe2", "space_group": "Pa-3", "property": "relaxed structure and ground state", "method": {"name": "vdW-DF2", "program": "VASP 6.6.1", "in_general": "The crystal is relaxed with density functional theory in VASP, a plane-wave PAW code, using vdW-DF2, a nonlocal van der Waals functional, with spin. DFT starts from a learned potential's guess (PET-MAD or PET-OMat) where that lies near the starting structure, and from the starting structure too where the guess goes far. A few collinear magnetic orders are tried wherever a moment survives, and the relaxation keeps the starting symmetry unless such an order lowers it. All this is at 0 K, for perfectly ordered crystals, without zero-point energy, spin–orbit coupling or a Hubbard U. VASP gives the energies, forces and stresses, and our own optimiser moves the atoms and the cell, with the stress corrected for the finite cutoff."}, "structure": {"cell": {"a": 6.226}, "sites": [["Ru", "4a", 0, 0, 0], ["Se", "8c", 0.3793, 0.3793, 0.3793]], "relaxed_in": "vdW-DF2", "starting_structure": "a measured one from the Crystallography Open Database", "before_relaxation": {"space_group": "Pa-3", "cell": {"a": 5.934}, "sites": [["Ru", "4a", 0, 0, 0], ["Se", "8c", 0.3807, 0.3807, 0.3807]]}}, "values": {"volume_Å3_per_atom": 20.11, "density_g_per_cm3": 7.13, "formation_energy_eV_per_atom": -0.323, "band_gap_eV": 0.38, "least_direct_gap_eV": 0.64, "magnetic_order": "none"}, "measured": ["Measured at an unlisted temperature: a = 5.934 Å (Lutz et al., Acta Crystallographica C, 1990; COD 9014395). The relaxed volume is 15.5% larger. In the measured cell, the relaxed fractional coordinates put every atom within 0.02 Å of its measured place."], "notes_on_the_results": {"notes": ["Relaxed RuSe₂: space group Pa-3, 12 atoms in the primitive cell, 20.11 Å³ per atom, 7.13 g/cm³", "Neighbours: Ru has 6 Se at 2.59 Å [RuSe₆ octahedron, angles 85 to 95°]. Se has 3 Ru at 2.59 Å and 1 Se at 2.60 Å.", "Formation energy: −0.323 eV per atom, from hcp Ru (space group P6_3/mmc) and trigonal Se (space group P3_121).", "Magnetism: no moments survive from a start with parallel spins.", "Band gap (vdW-DF2): 0.38 eV, indirect, from a point near k = (0.4, 0, 0) to Γ. The least direct gap is 0.64 eV, at Γ. Here k is in the reciprocal axes of the conventional cell."]}, "run_times": {"this_calculation": ["VASP, vdW-DF2 single point, 3 runs (12 atoms): from 28 s (3×3×3 k-mesh, spin-polarised, light settings) to 51 s (128 k-points) on 16 vCPUs (AMD EPYC), summing to 2.0 min.", "The learned potential PET-OMat, finite-difference Hessian to precondition DFT's relaxation (12 atoms): 8 s on 4 vCPUs (Intel Xeon).", "VASP, vdW-DF2 relaxation (12 atoms, 54 k-points, 3 steps): 1.8 min on 16 vCPUs (AMD EPYC).", "VASP, vdW-DF2 single point with band energies (12 atoms, 5×5×5 k-mesh, bands at 48 k-points): 1.7 min on 16 vCPUs (Intel Xeon).", "Together these used 88 vCPU-minutes."]}}